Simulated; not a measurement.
{"step": "2 NH2* → NH3* + NH*", "face": "Co(0001)", "about": "Part of a network of reactions for the thermal atomic layer deposition of Co on itself. The slab was cut from the crystal at rev-vdW-DF2's lattice (a = 2.478, c = 4.003 Å), and is 6.0 Å thick, with its lowest 50% of atoms held. It's a magnet in rev-vdW-DF2, with up to 1.7 μB on an atom, and the learned potentials that proposed its structures take no spin. In rev-vdW-DF2's tests of this slab with Cl, CO and an adatom, a finer k-mesh than the energies' moved an energy of adsorption by up to 0.02 eV (1.2%), a wider cell (where the site was the same) by 0.01 eV (0.7%), and more held layers by 0.02 eV (0.9%), where the percentages are of those energies' mean size. r²SCAN+rVV10 makes the clean slab a stronger magnet than rev-vdW-DF2 does (1.80 μB an atom against 1.67), and can stand apart on it: counted from CH₄ and H₂, it puts a C atom 0.67 eV higher, against at most 0.13 on the pure metals without spin.", "method": "Plane-wave PAW DFT in our DFT code. rev-vdW-DF2 made the structures and vibrations, from starts that learned potentials proposed, and r²SCAN+rVV10, optB88-vdW and RPBE are single points on those structures. optB88-vdW is close kin to rev-vdW-DF2, so their agreement shows little, and RPBE has no dispersion, so it binds large fragments too weakly. A star marks what is adsorbed. Each fragment is alone in its cell on a clean face, where a film that grows is crowded and rough. Energies are electronic, with no zero-point energy unless they say so. The slab is Co64, with its lowest 32 atoms held, in a cell of 0.85 nm² by 22.5 Å, with a dipole correction. Its k-mesh is 2×2 shifted for structures and 3×3 shifted for energies, which are extrapolated from a Gaussian smearing of 0.2 eV. Each energy had a search for lower electronic states. rev-vdW-DF2's also tested for a magnet, and the other methods have spin only where it found one. Wavenumbers are with the slab held still, so by the reduced mass the stretch of a bond to one of its atoms is too low, by up to about half where that atom is much the lighter. Reactants and products are each at their lowest found, and apart, from runs that aren't among those timed here. Atoms count as bonded within 1.22 times the sum of their covalent radii plus 0.1 Å, and hollows of different stacking aren't told apart.", "search": "The learned potential PET-MAD began 18 scans and 40 guesses with the bonds half made, and refined the lowest, which it also tried at 24 other places. Another learned potential climbed from 32 copies of the lowest tops. DFT tried 3 of the lowest paths, and a lower one may exist. Moves between sites and conformers are taken to be faster than the step. One calculator jumped between all these structures, which is the likely cause of any warning on its trajectory's energy.", "known_errors": ["Against 15 barriers of small molecules on Ru, Rh, Ir and NiAl, derived from measurements (three are those of functionals that match molecular beams, one of them RPBE), the mean absolute error was 0.41 eV (46% of the mean size) in rev-vdW-DF2, 0.50 (55%) in r²SCAN+rVV10, 0.35 (39%) in optB88-vdW and 0.16 (18%) in RPBE. On average rev-vdW-DF2 put the 7 from the gas 0.56 eV (77%) too low, the 5 splittings on the surface 0.29 eV (31%) too low and the 3 recombinations 0.28 eV (22%) too high. In rev-vdW-DF2, 29 differences between them of over 0.2 eV (0.87 on average) were 58% off, and 86% had the right sign. So rev-vdW-DF2 missed our pass mark (0.2 eV and 25%, with differences under 50% off and 85% right in sign). RPBE met it. Trends between faces are barely tested. No measured case had a halogen, a precursor or a large ligand, or was on Mo or a silicide.", "A random 162 steps were searched again on PET-MAD alone, about three times as hard and from another seed. In rev-vdW-DF2 its top was over 0.1 eV lower (about 14% of a typical barrier) in 24, and that much higher in 11. Only 10 of the lower ones were converged saddles that lead to the products, and those were at most 0.5 eV lower.", "As a test of the program alone, VASP made r²SCAN+rVV10 single points on the same structures for 1099 steps of smaller fragments without spin. Its barriers differed from our DFT code's by a mean 0.004 eV (0.6% of their mean size), and by at most 0.03."], "outcome": "The top is a saddle that was converged on DFT's forces, with a negative curvature along its mode. DFT relaxations from its two sides gave the structures before and after it. Those could stop at 0.05 eV/Å, so either may be a shelf and no true minimum.", "top_above_the_reactants_eV": {"rev-vdW-DF2": 0.72, "r²SCAN+rVV10": 0.86, "optB88-vdW": 0.74, "RPBE": 0.71, "range": "0.15 eV, 20% of their mean size (0.14 eV without RPBE)"}, "reaction_energy_eV": {"rev-vdW-DF2": -0.4, "r²SCAN+rVV10": -0.12, "optB88-vdW": -0.38, "RPBE": -0.41, "range": "0.29 eV, 89% of their mean size (0.28 eV without RPBE)", "signs": "agree"}, "rates": {"about": "By transition-state theory, at kT/h over the highest in free energy of the top and the two sides, with no tunnelling, diffusion or count of equivalent paths. Where two fragments meet, a constant is per site, and is to be multiplied by both coverages. The adsorbate's atoms vibrate harmonically on a rigid slab, with imaginary modes and those under 50 cm⁻¹ raised to that, which understates the entropy of what is loosely bound.", "°C": [200, 300, 400], "forward": {"rev-vdW-DF2_zero_point_change_to_the_top_eV": -0.14, "rev-vdW-DF2_prefactor_over_the_top_at_300_°C_per_s": "5.1e+12", "log10_rate_constant_per_s": {"rev-vdW-DF2": [6.5, 7.6, 8.4], "r²SCAN+rVV10": [5.0, 6.4, 7.4], "optB88-vdW": [6.3, 7.4, 8.2], "RPBE": [6.6, 7.7, 8.4], "range": [1.6, 1.3, 1.0], "range_without_RPBE": [1.5, 1.2, 1.0]}}, "backward": {"rev-vdW-DF2_zero_point_change_to_the_top_eV": -0.17, "rev-vdW-DF2_prefactor_over_the_top_at_300_°C_per_s": "2.2e+12", "log10_rate_constant_per_s": {"rev-vdW-DF2": [2.2, 4.0, 5.2], "r²SCAN+rVV10": [3.6, 5.2, 6.2], "optB88-vdW": [2.1, 3.9, 5.2], "RPBE": [2.0, 3.9, 5.1], "range": [1.6, 1.3, 1.1], "range_without_RPBE": [1.5, 1.3, 1.0]}}}, "in_rev-vdW-DF2": {"apart": {"NH2*": "N to 2 Co", "NH3*": "N to 1 Co", "NH*": "N to 3 Co"}, "along_the_path": {"before": {"eV_against_the_top_on_the_structures_mesh": -0.69, "parting_N4–H6_Å": 1.02, "forming_N1–H6_Å": 2.7, "bonded": "N to 2 Co (×2)"}, "top": {"eV_against_the_top_on_the_structures_mesh": 0.0, "parting_N4–H6_Å": 1.17, "forming_N1–H6_Å": 1.49, "bonded": "N to 1 Co; N to 3 Co"}, "after": {"eV_against_the_top_on_the_structures_mesh": -1.0, "parting_N4–H6_Å": 2.52, "forming_N1–H6_Å": 1.02, "bonded": "N to 1 Co; N to 3 Co"}}, "at_the_top": {"bonds_to_the_slab_Å": {"N1–Co(s)": [1.94], "N4–Co(s)": [1.96, 1.96, 2.14]}, "own_bonds_Å": {"N1–H2": 1.03, "N1–H3": 1.03, "N4–H5": 1.03, "N4–H6": 1.17}, "bader_charge_e": -0.77, "bader_charges_e": {"N1": -1.08, "H2": 0.34, "H3": 0.34, "N4": -1.21, "H5": 0.36, "H6": 0.48}, "work_function_eV": {"clean": 5.21, "with_it": 4.53}, "d_band_centre_of_the_bonded_atoms_when_clean_eV": -1.39, "moment_of_the_cell_μB": {"clean": 106.89, "with_it": 106.39}, "largest_move_of_a_slab_atom_Å": 0.14, "wavenumbers_cm-1": "702i 112 158 280 364 430 473 608 649 680 706 910 1150 1472 1530 3292 3334 3421", "structure_Å": "N1 0.00 0.00 2.06; H2 -0.07 0.91 2.53; H3 0.74 -0.53 2.53; N4 -2.20 -1.27 1.43; H5 -2.83 -1.63 2.15; H6 -1.28 -0.73 1.94; Co(s) 0.17 0.10 0.12; Co(s) -3.61 -2.08 0.03; Co(s) -2.42 0.11 0.05; Co(s) -1.11 -2.15 0.05"}}, "run_times": ["a search for a fragment's poses with the learned potential PET-MAD (67 atoms): 68 s on 16 vCPUs (AMD EPYC).", "a search for a step's saddles with the learned potential PET-MAD (70 atoms): 1,637 s on 16 vCPUs (AMD EPYC 9755).", "rev-vdW-DF2 search for a saddle and its ends in our DFT code, with the learned potential PET-MAD choosing the steps, 2 runs (70 atoms): 1,111 to 1,771 s each on 16 vCPUs (AMD EPYC 9755).", "rev-vdW-DF2 relaxation of a slab in our DFT code (64 atoms): 82 s on 16 vCPUs (Intel Xeon).", "rev-vdW-DF2 single point on a slab in our DFT code, with a search for lower electronic states, 3 runs (64 to 70 atoms): 138 to 294 s each on 16 vCPUs (AMD EPYC 9755, Intel Xeon).", "r²SCAN+rVV10 single point on a slab in our DFT code, with a search for lower electronic states, 2 runs (64 to 70 atoms): 241 to 524 s each on 16 vCPUs (AMD EPYC, AMD EPYC 9755).", "optB88-vdW single point on a slab in our DFT code, with a search for lower electronic states, 2 runs (64 to 70 atoms): 277 to 398 s each on 16 vCPUs (AMD EPYC 9755, Intel Xeon).", "RPBE single point on a slab in our DFT code, with a search for lower electronic states, 2 runs (64 to 70 atoms): 124 to 239 s each on 16 vCPUs (AMD EPYC, AMD EPYC 9755).", "searches for saddles and their ends with a learned potential, and not DFT (70 atoms): 16 s on one shared H100.", "rev-vdW-DF2 force constants of an adsorbate by finite differences in our DFT code (70 atoms): 1,245 s on 16 vCPUs (AMD EPYC 9755)."]}